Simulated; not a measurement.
{"formula": "LiYF4", "space_group": "I4_1/a", "property": "the optical frequencies, with the atoms that move in each", "method": {"name": "lattice dynamics at Γ, starting from the crystal as relaxed in r²SCAN+D3", "program": "our DFT code", "run_in": "r²SCAN+D3", "as_run": ["Our DFT code calculated the vibrations at Γ by perturbation theory in r²SCAN+D3, for the relaxed crystal."], "in_general": "The harmonic frequencies at the zone centre of the primitive cell are calculated in the ground state's own method and magnetic order, for a metal or an insulator. They leave out the longitudinal shift, anharmonicity and the rest of the zone, so they can't show that a crystal is stable. Against 15 or more crystals' measurements, r²SCAN's and HSE06's highest frequency was typically 2 or 3% off, more if soft. Our DFT code gives the force constants, or VASP the forces on displaced atoms, from which our own scripts take them. The scripts impose the crystal's symmetry and the acoustic sum rule, and find the modes."}, "notes": ["Our DFT code calculated the vibrations at Γ by perturbation theory in r²SCAN+D3, for the relaxed crystal."], "structure": {"origin_choice": 2, "cell": {"a": 5.136, "c": 10.706}, "sites": [["Li", "4a", 0, 0.25, 0.125], ["Y", "4b", 0, 0.25, 0.625], ["F", "16f", 0.1635, 0.0295, 0.7939]], "relaxed_in": "r²SCAN+D3", "starting_structure": "a measured one from the Crystallography Open Database"}, "values": {"lowest_optical_vibration_at_Γ_in_cm⁻¹": 140, "highest_vibration_at_Γ_without_the_longitudinal_shift_in_cm⁻¹": 486}, "notes_on_the_results": {"notes": ["Optical vibrations at Γ in cm⁻¹, each with the element that has the largest share of its kinetic energy: 140 (×2, 88% F), 150 (×2, 64% F), 151 (100% F), 176 (60% F), 200 (×2, 55% Y), 201 (83% F), 238 (100% F), 244 (50% Y), 256 (41% F), 267 (100% F), 298 (×2, 78% F), 327 (×2, 95% F), 331 (×2, 77% F), 335 (73% F), 365 (100% F), 370 (77% F), 375 (×2, 68% F), 381 (83% F), 382 (54% F), 435 (100% F), 445 (61% Li), 453 (100% F), 464 (×2, 87% Li), 486 (×2, 68% Li). In a polar crystal these are the transverse frequencies.", "Each element's frequency in cm⁻¹, if one of its atoms moved in every primitive cell, all in step, with the other atoms held, as a root mean square over sites and directions: Li 417, Y 217 and F 306. The root mean square of all the frequencies at Γ, with the three acoustic ones as zero, is 315 cm⁻¹."]}, "run_times": {"this_calculation": ["Our DFT code, r²SCAN+D3 DFPT Γ-point phonons with their ground state (12 atoms, 75 k-points): 69 s on 16 vCPUs (AMD EPYC)."]}}